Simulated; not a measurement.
{"what": "The passage of one F atom through monolayer 1H-WS₂ with two S vacancies, one in each face and as close as they can be.", "series": ["Non-metal atoms through monolayer 1H-WS₂ with two S vacancies, one in each face and as close as they can be (the atom changes)", "F atoms through openings in monolayer 1H-WS₂ (the opening changes)", "F atoms through sheets with two chalcogen vacancies, one in each face and as close as they can be (the sheet changes)"], "method": "Plane-wave PAW DFT in VASP 6.6.1, with Gaussian smearing of 0.01 eV, and a correction of the energy for the cell's dipole. Structures, and every value that names no other method, are from r²SCAN+rVV10 on Γ alone, at its own lattice constant. Structures, paths and vibrations are on quicker settings (450 eV, coarser grids and softer datasets), and the values under energies are single points at 500 eV. At each minimum and top the next lower total moment was tried too. So was the next higher, if the free guest and the empty sheet have that much, if moments were opposed, or if the gap for turning a spin was under 1.2 eV. Where a low-lying state had two or more unpaired electrons on separate atoms, one start with those opposed was tried as well. The values of HSE06+D3(BJ), rev-vdW-DF2, RPBE+D3(0) are single points at those structures, from r²SCAN+rVV10's lowest spin state and any of another total within 0.4 eV, and not their own minima or saddles. D3 is added by the library dftd3, with no three-body term. Each value under energies includes the change that r²SCAN+rVV10 gave on a shifted 2×2 k-mesh. The periodic cell is neutral, with one guest, and the sheet free-standing, with no substrate or field. Spin is collinear, with no spin–orbit coupling. Energies are static, with no zero-point or thermal terms, except where they say so.", "search": "The learned potential PET-MAD-S 1.6 proposed the structures: it dropped the atom on up to ten spots of each face (or of one, where they're alike) and put it at 16 random places in the sheet, all within 2.4 Å of the defect's middle, and relaxed 6 ways through, of which 1 had its minima relaxed in DFT. The minima and tops given here were then relaxed in r²SCAN+rVV10, with every atom free and the cell fixed, by our own optimiser. A hop's images were roughly relaxed across it, each with a spring to its proposed place, and its saddle was then converged with no spring. A saddle's order was tested only in the guest's own vibrations. The atom was also dropped into the widest channel in r²SCAN+rVV10 itself, and straight over the potential's best landing if that lay within the sheet and no other drop had reached it. The path is the lowest over all those hops, which may be joined through copies by symmetry. Hops that looked far lower than the highest weren't climbed. No path was tried on which the atom stays behind in place of one of the sheet's, or carries one away, so a lower route may exist.", "lab_check": "This kind missed its only measured barrier: r²SCAN+rVV10 gives 4.2 eV for H through flat graphene, four times the 1.0 eV that one lab infers for it (Sun et al., arXiv:1912.09220), perhaps of another process. H's binding to graphene is within 3% of a value inferred from its lifetime on graphite, and Si's bond in graphene's vacancy within 4% of its imaged length. Six of seven observed sites or moments are right. The exception is H on h-BN, which is seen on B in a thin film, and here rests unbonded. Nothing is checked for the chalcogenides, or for a barrier at a defect.", "known_errors": "The search can miss a lower path or minimum. Two random cases that were searched again, harder and from another seed, gave the same within 1 meV, which is too few to say how often. The cell's size is still untested for atoms. The other functionals are at the main one's lattice constant, so part of their spread is strain. In graphene and h-BN, RPBE gains about 0.8 eV for each Å by which the sheet's bonds lengthen in all, which can be most of a low barrier, and rev-vdW-DF2 a third of that. ", "definitions": "A minimum counts if the guest has pulled none of the sheet's atoms from its place and lies within 3.2 Å of the defect's axis, or else only where no other was found. A landing is the lowest such one that an atom dropped from that side relaxed into, which can lie within the sheet, or any lower one on the paths at over 2.1 Å from the middle on that side, if the way from there has the same top. A barrier is the path's top over that landing, so it leaves out the energy to get away again afterwards. The binding energy is the free atom's and the empty sheet's, less that of the deepest minimum that counts, which needn't lie on the path. A height is over the sheet's middle plane, as that lies about the atom.", "empty_sheet": {"cell": "W27S52", "lattice_constant_A": 3.175, "faces_are_alike": true, "widest_straight_channel_radius_to_the_nuclei_A": 1.74, "cell_moment_muB": 0, "gap_between_the_cells_levels_at_Γ_eV": {"r²SCAN+rVV10": 1.37, "HSE06+D3(BJ)": 1.82}, "about": "It was relaxed from the lowest form that an earlier search, in our DFT code, had found from starts near the plain cut. One whose atoms have hopped to other sites could be lower.", "largest_move_as_the_opening_relaxed_A": 0.2}, "free_atom_moment_muB": {"r²SCAN+rVV10": 1.0, "HSE06+D3(BJ)": 1.0, "rev-vdW-DF2": 1.0, "RPBE+D3(0)": 1.0}, "outcome": "In r²SCAN+rVV10 the top lies 1.1 eV under the free atom, so the barrier and any rate are only those of moving between two bound sites, and not of getting free.", "energies": {"barrier_from_above_eV": {"r²SCAN+rVV10": 3.03, "HSE06+D3(BJ)": 2.69, "rev-vdW-DF2": 3.26, "RPBE+D3(0)": 3.22}, "binding_energy_eV": {"r²SCAN+rVV10": 4.16, "HSE06+D3(BJ)": 3.92, "rev-vdW-DF2": 4.19, "RPBE+D3(0)": 3.66}, "top_over_the_free_atom_eV": {"r²SCAN+rVV10": -1.13, "HSE06+D3(BJ)": -1.22, "rev-vdW-DF2": -0.93, "RPBE+D3(0)": -0.44}, "deepest_minimum_over_half_a_molecule_of_F₂_eV": {"r²SCAN+rVV10": -3.31, "HSE06+D3(BJ)": -3.16, "rev-vdW-DF2": -3.02, "RPBE+D3(0)": -2.69}, "top_over_half_a_molecule_of_F₂_eV": {"r²SCAN+rVV10": -0.29, "HSE06+D3(BJ)": -0.47, "rev-vdW-DF2": 0.24, "RPBE+D3(0)": 0.54}, "deepest_minimum_over_an_adatom_on_the_perfect_sheet_eV": {"r²SCAN+rVV10": -2.84, "HSE06+D3(BJ)": -2.88, "rev-vdW-DF2": -2.52, "RPBE+D3(0)": -2.26}, "top_over_an_adatom_on_the_perfect_sheet_eV": {"r²SCAN+rVV10": 0.18, "HSE06+D3(BJ)": -0.18, "rev-vdW-DF2": 0.74, "RPBE+D3(0)": 0.96}}, "agreement": {"barrier_from_above": "The 4 functionals span 0.57 eV (19% of r²SCAN+rVV10's value), and agree on the sign.", "binding_energy": "The 4 functionals span 0.53 eV (13% of r²SCAN+rVV10's value), and agree on the sign.", "top_over_the_free_atom": "The 4 functionals span 0.78 eV (69% of r²SCAN+rVV10's value), and agree on the sign."}, "the_guest's_vibrations_per_cm": {"about": "Harmonic, and negative where imaginary. The sheet is held still, so the top's lowest, which is taken as the one along the path, can be real. Those under about 100, or 200 for H, are within the noise.", "at_the_landing_from_above": [292, 321, 393], "at_the_top": [-256, 461, 477]}, "what_zero_point_energy_would_add_to_the_barrier_eV": 0.0, "rates": {"about": "Passages a second of an atom at the upper landing, by harmonic transition-state theory with no tunnelling: the prefactor times exp(−barrier/kT). The prefactor has only the guest's own vibrations and zero-point energy, with the sheet held still and soft or imaginary modes taken as at least 50 cm⁻¹, so it's rough, by a factor of ten or more. It leaves out getting away on the far side, and the atom's leaving, pairing or etching the sheet by easier ways.", "at_25_C": {"log10_of_the_prefactor_per_s": 12.7, "log10_of_the_rate_per_s": {"r²SCAN+rVV10": -38.6, "HSE06+D3(BJ)": -32.8, "rev-vdW-DF2": -42.4, "RPBE+D3(0)": -41.8}, "spread_in_decades": 9.6}, "at_400_C": {"log10_of_the_prefactor_per_s": 12.7, "log10_of_the_rate_per_s": {"r²SCAN+rVV10": -10.0, "HSE06+D3(BJ)": -7.4, "rev-vdW-DF2": -11.7, "RPBE+D3(0)": -11.4}, "spread_in_decades": 4.3}}, "landing_from_above": {"height_A": 1.37, "nearest_neighbours_A": {"W": [2.19, 2.19, 2.19]}, "moment_in_the_guest's_paw_sphere_muB": 0.0, "guest_bader_charge_e": -0.71, "largest_move_of_a_sheet_atom_A": 0.15, "cell_moment_muB": {"r²SCAN+rVV10": 1.0, "HSE06+D3(BJ)": 1.0, "rev-vdW-DF2": 1.0, "RPBE+D3(0)": 1.0}, "gap_between_the_cells_levels_at_Γ_eV": {"r²SCAN+rVV10": 0.55, "HSE06+D3(BJ)": 1.02}}, "top_of_the_path": {"height_A": 0.0, "nearest_neighbours_A": {"W": [2.1, 2.1, 2.1]}, "moment_in_the_guest's_paw_sphere_muB": 0.02, "guest_bader_charge_e": -0.79, "largest_move_of_a_sheet_atom_A": 0.47, "sheet_bonds_opened": ["W–W from 2.83 to 3.64 Å", "W–W from 2.83 to 3.64 Å", "W–W from 2.83 to 3.63 Å"], "cell_moment_muB": {"r²SCAN+rVV10": 1.0, "HSE06+D3(BJ)": 1.0, "rev-vdW-DF2": 1.0, "RPBE+D3(0)": 1.0}, "largest_opposed_moments_in_the_atoms'_spheres_muB": {"r²SCAN+rVV10": [0.8, -0.86], "HSE06+D3(BJ)": [0.86, -0.94], "rev-vdW-DF2": [0.7, -0.73], "RPBE+D3(0)": [0.74, -0.78]}, "gap_between_the_cells_levels_at_Γ_eV": {"r²SCAN+rVV10": 0.75, "HSE06+D3(BJ)": 1.46}, "energy_of_deforming_the_sheet_alone_eV": 3.17}, "path": {"about": "From above to below, in r²SCAN+rVV10 on the quicker settings and the coarser mesh. Energies count from the landing from above, and the images' include the smearing's entropy. Images are only roughly relaxed, on springs, and can lie a few per cent over a saddle. Of two humps in a hop that mirror each other only one was climbed.", "steps": [{"minimum_eV": 0.0, "height_A": 1.37, "nearest_neighbours_A": {"W": [2.19, 2.19, 2.19]}}, {"hop": "climbed", "top_eV": 2.87, "images_height_A": [1.37, 0.94, 0.49, 0.0, -0.49, -0.95, -1.37], "images_eV": [0.0, 0.75, 2.32, 2.87, 2.3, 0.72, 0.0], "images_cell_moment_muB": [1.0, 1.0, 1.0, 1.0, 1.0, 1.0, 1.0]}, {"minimum_eV": 0.0, "height_A": -1.37, "nearest_neighbours_A": {"W": [2.19, 2.19, 2.19]}}], "crosses_this_far_from_the_axis_A": 0.0}, "structures": {"about": "Cartesian positions in Å, from r²SCAN+rVV10, of the guest and then of 24 of the sheet's atoms about its way.", "cell": [[14.286, 8.248, 0.0], [-14.286, 8.248, 0.0], [0.0, 0.0, 17.0]], "empty": ["W 3.12 -1.80 0.00", "W 1.42 0.82 0.00", "S 3.06 0.02 1.55", "S 3.06 0.02 -1.55", "W 4.72 0.92 0.00", "W -1.42 0.82 0.00", "W -3.15 3.63 0.00", "S -1.54 2.64 1.55", "S -1.54 2.64 -1.55", "W 0.00 3.61 0.00", "S 1.54 2.64 1.55", "S 1.54 2.64 -1.55", "W 3.15 3.63 0.00", "W -1.56 -4.54 0.00", "W -3.12 -1.80 0.00", "S -1.51 -2.66 1.55", "S -1.51 -2.66 -1.55", "W 1.56 -4.54 0.00", "W 0.00 -1.64 0.00", "S 1.51 -2.66 1.55", "S 1.51 -2.66 -1.55", "W -4.72 0.92 0.00", "S -3.06 0.02 1.55", "S -3.06 0.02 -1.55"], "landing_from_above": ["F 0.02 0.01 1.38", "W 3.13 -1.79 0.01", "W 1.53 0.89 0.06", "S 3.14 0.01 1.59", "S 3.08 0.04 -1.53", "W 4.74 0.92 0.01", "W -1.49 0.79 0.01", "W -3.15 3.63 0.00", "S -1.56 2.67 1.56", "S -1.54 2.63 -1.54", "W 0.01 3.61 0.01", "S 1.58 2.72 1.60", "S 1.57 2.66 -1.54", "W 3.17 3.65 0.01", "W -1.58 -4.55 0.00", "W -3.15 -1.82 0.02", "S -1.55 -2.71 1.58", "S -1.55 -2.67 -1.56", "W 1.57 -4.55 0.00", "W -0.07 -1.70 0.02", "S 1.53 -2.69 1.56", "S 1.50 -2.65 -1.53", "W -4.73 0.91 0.00", "S -3.12 0.01 1.58", "S -3.08 -0.01 -1.56"], "top_of_the_path": ["F 0.01 0.00 0.00", "W 3.14 -1.81 0.00", "W 1.82 1.05 0.00", "S 3.19 -0.01 1.60", "S 3.19 -0.01 -1.60", "W 4.78 0.90 0.00", "W -1.82 1.04 0.00", "W -3.17 3.69 0.00", "S -1.59 2.76 1.60", "S -1.59 2.76 -1.60", "W 0.00 3.63 0.00", "S 1.59 2.77 1.60", "S 1.59 2.77 -1.60", "W 3.17 3.69 0.00", "W -1.61 -4.59 0.00", "W -3.14 -1.81 0.00", "S -1.60 -2.76 1.60", "S -1.60 -2.76 -1.60", "W 1.61 -4.59 0.00", "W 0.00 -2.10 0.00", "S 1.60 -2.76 1.60", "S 1.60 -2.76 -1.60", "W -4.78 0.90 0.00", "S -3.19 -0.01 1.60", "S -3.19 -0.01 -1.60"]}, "run_times": ["r²SCAN+rVV10 relaxations of the perfect sheet's unit in VASP, at eight lattice constants (3 atoms): 508 s on 32 vCPUs (AMD EPYC).", "r²SCAN+rVV10 relaxation in VASP, with any trials of other spin states, 6 runs (79 to 80 atoms): 313 to 8,189 s each on 32 vCPUs (AMD EPYC, Intel Xeon).", "a search for resting places and paths, by the learned potential PET-MAD-S 1.6 (80 atoms): 1,233 s on 8 vCPUs (AMD EPYC).", "r²SCAN+rVV10 relaxation of one image across its path, in VASP, 5 runs (80 atoms): 1,944 to 8,700 s each on 16 vCPUs (AMD EPYC, Intel Xeon).", "r²SCAN+rVV10 search for a saddle in VASP, with the guest's vibrations and any trials of other spin states there (80 atoms): 4,145 s on 32 vCPUs (AMD EPYC).", "single points in VASP, with any trials of other spin states, by r²SCAN+rVV10, rev-vdW-DF2, RPBE+D3(0), 3 runs (79 to 80 atoms): 3,102 to 9,527 s each on 16 vCPUs (AMD EPYC).", "single points in VASP, with any trials of other spin states, by r²SCAN+rVV10, HSE06+D3(BJ), 3 runs (79 to 80 atoms): 2,328 to 16,853 s each on 32 vCPUs (AMD EPYC).", "single points in VASP, with any trials of other spin states, by r²SCAN+rVV10 (79 atoms): 5,588 s on 16 vCPUs (AMD EPYC).", "the guest's vibrations by finite differences, in r²SCAN+rVV10, in VASP (80 atoms): 3,200 s on 16 vCPUs (AMD EPYC).", "single points in VASP, with any trials of other spin states, by r²SCAN+rVV10, rev-vdW-DF2, RPBE+D3(0), 2 runs (1 to 2 atoms): 341 to 877 s each on 8 vCPUs (AMD EPYC).", "single points in VASP, with any trials of other spin states, by r²SCAN+rVV10, HSE06+D3(BJ), 2 runs (1 to 2 atoms): 281 to 511 s each on 8 vCPUs (AMD EPYC).", "single points in VASP, with any trials of other spin states, by r²SCAN+rVV10 (1 atoms): 207 s on 8 vCPUs (AMD EPYC).", "r²SCAN+rVV10 relaxation in VASP, with any trials of other spin states (2 atoms): 161 s on 8 vCPUs (Intel Xeon)."]}